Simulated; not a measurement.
{"material": "amorphous Hf₂Si₂O₅N₂", "defect": "Si in place of O", "method": "These results are calculated by density functional theory, in the hybrid HSE06 unless a key names another functional. The film is modelled by 6 periodic cells, with no surface, which were chosen from 12 for a low energy, a wide gap and few dangling bonds. First the learned potential PET-MAD-S 1.6 quenched them from the melt at about 70 K/ps, with springs to keep hot anions from pairing. r²SCAN then aged each by keeping whichever of over 100 local disturbances lowered it, and r²SCAN+rVV10 relaxed it to zero stress. Plain r²SCAN then relaxed its atoms once more. Each site is a random O atom of a cell. The film only relaxes about the defect, and isn't melted or annealed with it, so an impurity that was there during growth may be bonded otherwise. Our plane-wave PAW DFT code relaxed each charge at fixed volume and spin, first in r²SCAN (500 eV) from distorted starts and from the neighbouring charges' structures, and then in HSE06 (450 eV) from the best of those, at Γ. Spin–orbit coupling and zero-point motion are left out. Charged cells have Kumagai and Oba's correction, and vertical levels that of Gake et al., both in our own code, with the film's dielectric constants from perturbation theory in r²SCAN, at Γ in one to three of its cells.", "known_error": "In our tests, mostly on vacancies, H and main-group guests in oxides and nitrides, a site's thermodynamic level in HSE06 moved by 0.05 eV in VASP at the same structures (root mean square), by 0.2 in a cell four times as large, and by 0.2 with 60% more starts, which moved a mean of six sites by 0.1. Most hardly moved, and a few by 1 eV or more. Those starts moved HSE06's vertical levels by 0.4 eV, and formation energies in both HSE06 and r²SCAN by 0.2, apart from two sites in Si₃N₄. Where we compared them, HSE06's gaps of such cells lay from about 1.5 eV under measured ones (SiO₂ and AlN) to about 1 over (Nb₂O₅), so whether a level near an edge is in a real film's gap isn't settled.", "check_against_measurements": "We found no measured level of an identified defect in an amorphous nitride. In HSE06, eleven vertical levels in amorphous oxides were 0.9 eV from measured absorption, photoemission and detrapping energies (root mean square), which misses our bar of 0.6, though an absorption also has the attraction that these leave out. The error in a change was 1.2 eV, against 2.1 for predicting none. HSE06's thermodynamic levels in two silicate glasses failed against redox potentials in melts: under 80% of pairs were in order, and changes were worse than predicting none. A melt compensates each charge and these cells don't, and the errors follow the defect's charge, by about 1 eV for each unit.", "warnings": [], "definitions": "A level is the Fermi level at which two relaxed charges are equal in energy, whatever barrier lies between them. A vertical level keeps the atoms of its first charge, and has no attraction between electron and hole. Each method's edges are its own highest filled and lowest empty levels of the same cell with nothing added. They can be tail states, and they and the film's own traps can lie on the miscoordinated atoms that a fast quench leaves. U is the level at which a charge gains an electron less that at which it loses one. It is given only at sites where every carrier is on or beside the defect, so its mean needn't be the difference of the mean levels. A carrier counts as spread if under about half of it lies in a sphere of 15 atoms' volume. So small a cell can't hold a shallow, hydrogen-like state. A state with no unpaired electron is spin-restricted. Each method has its own state of each charge, which is the lowest that it found, except that one with a spread carrier has to be 0.7 eV lower to count, and one with a carrier trapped elsewhere 0.5 eV. Charges that weren't tried can be lower, as the film itself can trap further carriers. A bond is any contact within 0.45 Å of the covalent radii's sum that no third atom bridges at over 80°. Formation energies have the Fermi level at the method's own valence edge, and exchange atoms with Si and O₂ molecules. They leave out what the glass itself gained, where undoing the defect shows a gain. An atom's spin or share is that in its Voronoi cell.", "charges_tried": ["+2", "+1", "0", "−1", "−2"], "site": "3 of 6", "place_angstrom": [2.17, 3.65, 4.31], "bonds_of_the_O_that_was_there_in_r2scan": "Si at 1.64, Hf at 2.08, Hf at 2.37 Å", "the_host_cells_atoms_by_number_of_bonds_in_r2scan": {"Hf": {"5": 3, "6": 10, "7": 6, "8": 1}, "N": {"3": 8, "4": 12}, "O": {"2": 19, "3": 29, "4": 2}, "Si": {"4": 20}}, "structure_before_relaxing_made_from_the_r2scan_host": {"lattice_angstrom": [[11.173, -0.176, -0.069], [-0.179, 10.905, -0.076], [-0.07, -0.076, 11.481]], "positions_angstrom": {"Hf1": [9.82, 8.28, 0.69], "Hf2": [6.39, 10.63, 3.7], "Hf3": [3.21, 0.43, 2.74], "Hf4": [1.34, 8.07, 3.59], "Hf5": [1.79, 8.19, 10.33], "Hf6": [5.56, 7.29, 6.98], "Hf7": [5.02, 3.92, 2.46], "Hf8": [0.6, 6.17, 7.95], "Hf9": [10.5, 5.46, 2.31], "Hf10": [8.42, 5.91, 7.16], "Hf11": [3.77, 10.14, 5.66], "Hf12": [1.84, 3.45, 2.27], "Hf13": [9.34, 8.34, 8.86], "Hf14": [0.58, 10.73, 4.97], "Hf15": [7.4, 6.37, 3.82], "Hf16": [4.96, 10.08, 8.61], "Hf17": [9.96, 3.58, 8.81], "Hf18": [3.8, 6.68, 1.12], "Hf19": [6.39, 7.44, 10.22], "Hf20": [0.14, 4.32, 5.33], "N21": [3.0, 10.17, 9.88], "N22": [1.26, 10.11, 2.89], "N23": [10.41, 0.23, 6.31], "N24": [4.33, 10.01, 3.67], "N25": [6.77, 5.69, 5.77], "N26": [5.77, 7.52, 0.62], "N27": [3.21, 7.57, 2.92], "N28": [-0.15, 3.75, 3.24], "N29": [8.05, 8.77, 10.76], "N30": [10.16, 4.67, 6.95], "N31": [0.41, 4.94, 9.56], "N32": [5.6, 9.84, 10.6], "N33": [5.9, 3.23, 7.0], "N34": [0.13, 6.4, 4.53], "N35": [2.65, 0.86, 4.87], "N36": [6.21, 8.26, 3.45], "N37": [6.58, 3.26, 1.05], "N38": [10.32, 7.41, 7.2], "N39": [2.17, 6.42, 11.23], "N40": [5.38, 3.5, 9.83], "O41": [4.33, 7.89, 5.35], "O42": [5.39, 3.59, 4.41], "O43": [4.85, 5.0, 0.46], "O44": [5.8, 5.7, 2.91], "O45": [6.05, 0.85, 8.27], "O46": [3.55, 0.02, 7.58], "O47": [10.53, 1.79, 8.65], "O48": [4.35, 5.33, 6.32], "O49": [3.27, 4.53, 8.61], "O50": [7.12, 5.39, 10.91], "O51": [9.33, 2.32, 4.76], "O52": [8.28, 7.71, 2.04], "O53": [7.72, 0.86, 0.13], "O54": [3.26, 2.95, 6.56], "O55": [5.73, 0.74, 5.55], "O56": [3.17, 4.92, 2.18], "O57": [9.19, 3.77, 10.67], "O58": [1.89, 7.54, 8.53], "O59": [3.61, 2.39, 2.49], "O60": [2.57, 3.73, 10.94], "O61": [8.31, -0.14, 4.65], "O62": [9.6, 10.22, 8.66], "O63": [3.36, 8.66, 0.29], "O64": [8.97, 2.17, 2.0], "O65": [6.62, 1.28, 2.65], "O66": [8.96, 6.23, 9.4], "O67": [0.69, 4.64, 0.92], "O68": [8.75, 5.17, 3.04], "O69": [10.76, 0.79, 3.36], "O70": [9.62, 6.13, 0.47], "O71": [10.89, 8.16, 10.39], "O72": [1.35, 1.44, 1.63], "O73": [0.79, 2.49, 5.97], "O74": [1.96, 9.22, 5.37], "O75": [1.73, 5.15, 6.59], "O76": [4.94, 7.91, 8.85], "O77": [6.12, 5.7, 8.39], "O78": [7.99, 1.48, 6.75], "O79": [5.44, 9.36, 6.83], "O80": [8.77, 7.02, 5.28], "O81": [7.54, 7.78, 7.85], "O82": [10.33, 10.18, 1.06], "O83": [6.92, 9.84, 1.54], "O84": [10.72, 8.76, 4.64], "O85": [3.07, 1.92, 9.27], "O86": [7.95, 4.03, 8.35], "O87": [1.12, 0.15, 8.35], "O88": [0.06, 7.61, 2.02], "O89": [4.17, 0.23, 1.01], "Si90": [2.61, 0.43, 8.86], "Si91": [5.66, 4.38, 5.75], "Si92": [6.31, 4.06, 8.46], "Si93": [2.3, 2.42, 5.38], "Si94": [6.02, 4.16, 11.29], "Si95": [10.72, 0.36, 7.96], "Si96": [0.38, 0.22, 2.14], "Si97": [9.03, 0.92, 5.64], "Si98": [1.39, 4.95, 10.96], "Si99": [10.34, 7.39, 5.42], "Si100": [8.78, 5.3, 10.76], "Si101": [3.14, 4.48, 7.02], "Si102": [9.96, 2.28, 3.25], "Si103": [7.15, 10.2, -0.09], "Si104": [4.07, 10.05, -0.21], "Si105": [6.72, 8.21, 1.81], "Si106": [4.5, 8.25, 3.76], "Si107": [7.47, 1.9, 1.4], "Si108": [3.61, 3.38, 9.73], "Si109": [6.37, 1.56, 6.84], "Si110": [2.17, 3.65, 4.31]}}, "gap_in_hse06_ev": 4.3, "gap_in_r2scan_ev": 3.34, "levels": [{"charges": "+2/+1", "above_valence_edge_in_hse06_ev": 3.07, "below_conduction_edge_in_hse06_ev": 1.23, "above_valence_edge_in_r2scan_ev": 2.38}, {"charges": "+1/0", "above_valence_edge_in_hse06_ev": 2.41, "below_conduction_edge_in_hse06_ev": 1.89, "above_valence_edge_in_r2scan_ev": 1.85}, {"charges": "0/−1", "above_valence_edge_in_hse06_ev": 4.02, "below_conduction_edge_in_hse06_ev": 0.28, "above_valence_edge_in_r2scan_ev": 3.34, "notes_on_hse06": ["Here a carrier lies mainly on the film's atoms beyond the defect's first neighbours at charge −1, in a trap that the film has anyway or that the defect made."]}, {"charges": "−1/−2", "above_valence_edge_in_hse06_ev": 3.63, "below_conduction_edge_in_hse06_ev": 0.68, "above_valence_edge_in_r2scan_ev": 3.06, "notes_on_hse06": ["Here a carrier lies mainly on the film's atoms beyond the defect's first neighbours at charge −1, in a trap that the film has anyway or that the defect made."]}, {"charges": "+2/0", "above_valence_edge_in_hse06_ev": 2.74, "below_conduction_edge_in_hse06_ev": 1.56, "above_valence_edge_in_r2scan_ev": 2.12}, {"charges": "0/−2", "above_valence_edge_in_hse06_ev": 3.82, "below_conduction_edge_in_hse06_ev": 0.48, "above_valence_edge_in_r2scan_ev": 3.2}], "vertical_levels": [{"from_charge": "+1", "to_charge": "+2", "above_valence_edge_in_hse06_ev": 1.44, "below_conduction_edge_in_hse06_ev": 2.86}, {"from_charge": "+1", "to_charge": "0", "above_valence_edge_in_hse06_ev": 3.6, "below_conduction_edge_in_hse06_ev": 0.7}, {"from_charge": "0", "to_charge": "+1", "above_valence_edge_in_hse06_ev": 1.51, "below_conduction_edge_in_hse06_ev": 2.8}, {"from_charge": "−2", "to_charge": "−1", "above_valence_edge_in_hse06_ev": 2.8, "below_conduction_edge_in_hse06_ev": 1.5}], "u_by_charge_in_hse06_ev": {"+1": -0.67}, "states_in_hse06": [{"charge": "+2", "unpaired_electrons": 0, "carriers": "on or beside the defect", "lowest_of_the_charges_tried_at_fermi_levels": "below 2.74 eV", "formation_energy_in_r2scan_ev": 2.55, "correction_included_in_hse06_ev": 0.65, "bonds_of_the_added_Si": "O at 1.67, N at 1.97, Si at 2.36, Hf at 2.76 Å", "new_bonds_between_anions": ["N28–Si110 at 1.97 Å", "O56–Si110 at 1.67 Å"], "other_minima": [{"uncorrected_energy_over_this_in_hse06_ev": 0.29, "unpaired_electrons": 0}, {"uncorrected_energy_over_this_in_hse06_ev": 0.93, "unpaired_electrons": 2, "carriers": "some trapped elsewhere in the film"}], "unpaired_electrons_tried_in_either_method": [0, 2], "starts": {"HSE06": 3, "r²SCAN": 19}, "largest_force_ev_per_angstrom": 0.02, "relaxed_positions_of_atoms_that_moved_over_0.15_angstrom": {"Hf1": [9.77, 8.1, 0.82], "Hf3": [3.23, 0.28, 2.7], "Hf4": [1.29, 7.92, 3.82], "Hf6": [5.38, 7.3, 6.95], "Hf7": [5.49, 3.42, 2.51], "Hf8": [0.55, 6.47, 7.67], "Hf9": [10.78, 5.19, 1.97], "Hf10": [8.3, 6.13, 7.33], "Hf12": [1.95, 3.01, 1.24], "Hf13": [9.29, 8.56, 9.1], "Hf15": [7.65, 6.25, 3.9], "Hf17": [9.99, 3.71, 8.71], "Hf20": [-0.27, 4.75, 5.28], "N22": [1.34, 9.93, 2.9], "N23": [10.52, 0.45, 6.28], "N26": [5.69, 7.36, 0.62], "N27": [3.17, 7.4, 2.96], "N28": [0.42, 3.45, 2.73], "N29": [8.06, 8.64, 10.98], "N30": [9.95, 4.89, 6.96], "N31": [0.42, 5.11, 9.27], "N34": [0.27, 6.84, 5.38], "N35": [2.65, 0.98, 4.69], "N36": [6.08, 7.74, 3.48], "N37": [6.76, 3.04, 0.79], "N38": [10.11, 7.7, 7.42], "O41": [4.14, 7.93, 5.4], "O42": [5.1, 3.69, 4.46], "O43": [4.88, 4.72, 0.89], "O44": [6.83, 4.81, 2.95], "O45": [6.21, 0.84, 8.17], "O47": [10.72, 1.95, 8.57], "O51": [9.51, 2.4, 4.52], "O52": [8.2, 7.52, 2.14], "O53": [7.92, 0.6, 0.33], "O54": [3.14, 2.99, 6.39], "O56": [2.65, 4.77, 2.14], "O58": [1.85, 7.7, 8.47], "O59": [3.62, 2.32, 2.21], "O62": [9.62, 10.41, 8.69], "O64": [9.21, 2.25, 1.9], "O65": [6.74, 1.49, 2.7], "O66": [8.82, 6.33, 9.52], "O67": [0.6, 4.47, 0.41], "O68": [9.62, 5.14, 3.61], "O69": [10.91, 0.69, 3.25], "O70": [9.52, 5.98, 0.55], "O72": [1.41, 1.03, 1.31], "O73": [0.74, 2.92, 5.39], "O78": [8.05, 1.74, 6.55], "O80": [8.69, 7.22, 5.43], "O81": [7.42, 7.98, 8.19], "O82": [10.26, 9.96, 1.19], "O83": [6.79, 9.67, 1.71], "O84": [10.6, 8.96, 4.65], "O88": [0.06, 7.34, 2.21], "O89": [4.32, 0.13, 1.02], "Si93": [2.32, 2.63, 5.03], "Si96": [0.44, -0.04, 2.1], "Si97": [9.14, 1.09, 5.54], "Si98": [1.37, 5.03, 10.63], "Si99": [10.2, 7.77, 5.69], "Si102": [10.3, 2.22, 3.1], "Si103": [7.15, 10.02, 0.09], "Si105": [6.62, 7.97, 1.88], "Si107": [7.73, 1.85, 1.34], "Si110": [1.89, 4.44, 3.58]}}, {"charge": "+1", "unpaired_electrons": 1, "carriers": "on or beside the defect", "formation_energy_in_r2scan_ev": 4.93, "correction_included_in_hse06_ev": 0.2, "bonds_of_the_added_Si": "O at 1.69, Si at 2.53, Hf at 3.02, Hf at 3.17, Hf at 3.22 Å", "new_bonds_between_anions": ["O56–Si110 at 1.69 Å"], "atoms_with_most_spin": [{"atom": "Si110", "spin": 0.44}, {"atom": "Hf12", "spin": 0.11, "from_the_added_atom_angstrom": 2.8, "bonds": "O at 2.05, O at 2.07, O at 2.11, N at 2.12, O at 2.27, O at 2.37 Å"}], "other_minima": [{"uncorrected_energy_over_this_in_hse06_ev": 0.27, "unpaired_electrons": 1}], "unpaired_electrons_tried_in_either_method": [1, 3], "starts": {"HSE06": 2, "r²SCAN": 16}, "largest_force_ev_per_angstrom": 0.029, "relaxed_positions_of_atoms_that_moved_over_0.15_angstrom": {"Hf1": [9.8, 8.16, 0.83], "Hf4": [1.28, 7.95, 3.82], "Hf6": [5.37, 7.29, 6.95], "Hf7": [5.18, 3.74, 2.46], "Hf8": [0.55, 6.44, 7.7], "Hf9": [10.73, 5.23, 2.05], "Hf10": [8.31, 6.12, 7.35], "Hf12": [1.85, 3.17, 1.58], "Hf13": [9.31, 8.56, 9.1], "Hf15": [7.64, 6.32, 3.92], "Hf17": [10.01, 3.71, 8.76], "Hf20": [-0.29, 4.73, 5.26], "N23": [10.52, 0.48, 6.29], "N28": [0.06, 3.46, 2.68], "N29": [8.07, 8.69, 10.95], "N30": [9.97, 4.85, 6.96], "N31": [0.46, 5.1, 9.35], "N32": [5.65, 9.68, 10.58], "N34": [0.25, 6.82, 5.37], "N35": [2.62, 1.05, 4.66], "N36": [6.15, 8.03, 3.53], "N37": [6.58, 3.12, 0.96], "N38": [10.12, 7.67, 7.44], "N39": [2.36, 6.43, 11.03], "O41": [4.14, 7.91, 5.39], "O42": [5.18, 3.68, 4.47], "O43": [4.85, 4.88, 0.63], "O44": [6.46, 5.24, 2.88], "O47": [10.71, 1.95, 8.6], "O51": [9.41, 2.39, 4.58], "O52": [8.24, 7.58, 2.17], "O53": [7.7, 0.7, 0.19], "O54": [3.14, 3.0, 6.35], "O56": [3.21, 4.84, 2.31], "O58": [1.83, 7.72, 8.45], "O59": [3.59, 2.33, 2.26], "O62": [9.6, 10.4, 8.68], "O66": [8.88, 6.31, 9.52], "O67": [0.79, 4.72, 0.61], "O68": [9.48, 5.21, 3.68], "O70": [9.53, 6.03, 0.56], "O71": [10.91, 8.17, 10.54], "O72": [1.38, 1.16, 1.4], "O73": [0.75, 2.98, 5.35], "O74": [1.94, 9.4, 5.43], "O78": [8.03, 1.67, 6.63], "O80": [8.66, 7.29, 5.48], "O81": [7.43, 7.96, 8.21], "O82": [10.27, 10.04, 1.12], "O83": [6.86, 9.71, 1.66], "O84": [10.62, 8.96, 4.69], "O88": [0.02, 7.44, 2.25], "Si93": [2.31, 2.73, 4.95], "Si96": [0.42, 0.03, 2.1], "Si97": [9.09, 1.07, 5.58], "Si98": [1.48, 5.05, 10.67], "Si99": [10.2, 7.77, 5.71], "Si102": [10.08, 2.18, 3.09], "Si103": [7.12, 10.05, 0.03], "Si105": [6.67, 8.05, 1.89], "Si110": [2.31, 4.95, 3.74]}}, {"charge": "0", "unpaired_electrons": 0, "carriers": "on or beside the defect", "lowest_of_the_charges_tried_at_fermi_levels": "above 2.74 eV and below 3.82 eV", "formation_energy_in_r2scan_ev": 6.79, "bonds_of_the_added_Si": "O at 1.70, Si at 2.47, Hf at 2.62, Hf at 2.83, Hf at 3.04 Å", "new_bonds_between_anions": ["O56–Si110 at 1.70 Å"], "other_minima": [{"uncorrected_energy_over_this_in_hse06_ev": 0.43, "unpaired_electrons": 0, "carriers": "some trapped elsewhere in the film"}, {"uncorrected_energy_over_this_in_hse06_ev": 0.84, "unpaired_electrons": 2, "carriers": "some trapped elsewhere in the film"}], "unpaired_electrons_tried_in_either_method": [0, 2], "starts": {"HSE06": 3, "r²SCAN": 25}, "largest_force_ev_per_angstrom": 0.02, "relaxed_positions_of_atoms_that_moved_over_0.15_angstrom": {"Hf1": [9.79, 8.08, 0.84], "Hf4": [1.29, 8.01, 3.8], "Hf7": [5.25, 3.73, 2.52], "Hf8": [0.59, 6.47, 7.64], "Hf9": [10.94, 5.17, 2.02], "Hf10": [8.36, 6.12, 7.31], "Hf12": [1.74, 3.03, 1.33], "Hf13": [9.31, 8.55, 9.11], "Hf14": [0.63, 10.91, 4.94], "Hf15": [7.76, 6.27, 3.89], "Hf17": [10.03, 3.74, 8.7], "Hf20": [-0.16, 4.76, 5.2], "N23": [10.5, 0.47, 6.31], "N28": [0.07, 3.4, 2.68], "N29": [8.06, 8.65, 10.95], "N30": [10.02, 4.89, 6.91], "N31": [0.48, 5.12, 9.26], "N32": [5.65, 9.65, 10.58], "N34": [0.31, 6.88, 5.38], "N35": [2.63, 1.1, 4.6], "N36": [6.12, 7.96, 3.52], "N37": [6.58, 3.09, 0.92], "N38": [10.16, 7.7, 7.44], "O41": [4.14, 7.95, 5.39], "O43": [4.79, 4.84, 0.65], "O44": [6.7, 5.09, 2.85], "O47": [10.71, 1.96, 8.6], "O49": [3.27, 4.4, 8.5], "O51": [9.38, 2.35, 4.56], "O52": [8.22, 7.56, 2.16], "O53": [7.7, 0.66, 0.18], "O54": [3.19, 3.05, 6.23], "O56": [3.79, 5.17, 2.85], "O59": [3.55, 2.39, 2.09], "O62": [9.62, 10.41, 8.72], "O64": [8.95, 2.03, 1.94], "O66": [8.87, 6.32, 9.53], "O67": [0.6, 4.48, 0.38], "O68": [9.62, 5.25, 3.65], "O70": [9.57, 5.97, 0.57], "O71": [10.9, 8.17, 10.55], "O72": [1.32, 1.03, 1.35], "O73": [0.74, 2.91, 5.38], "O74": [1.95, 9.47, 5.47], "O78": [8.03, 1.67, 6.65], "O80": [8.71, 7.3, 5.46], "O81": [7.44, 7.96, 8.18], "O82": [10.21, 9.96, 1.19], "O83": [6.84, 9.68, 1.67], "O84": [10.63, 9.02, 4.69], "O88": [0.05, 7.45, 2.22], "O89": [4.31, 0.14, 0.98], "Si93": [2.28, 2.77, 4.88], "Si96": [0.36, -0.03, 2.14], "Si97": [9.08, 1.05, 5.58], "Si98": [1.44, 5.02, 10.62], "Si99": [10.24, 7.81, 5.71], "Si102": [10.05, 2.16, 3.09], "Si103": [7.12, 10.01, 0.03], "Si105": [6.65, 8.02, 1.9], "Si110": [2.23, 4.68, 3.31]}}, {"charge": "−1", "unpaired_electrons": 1, "carriers": "some trapped elsewhere in the film", "formation_energy_in_r2scan_ev": 10.13, "correction_included_in_hse06_ev": 0.08, "bonds_of_the_added_Si": "O at 1.74, N at 2.00, Hf at 2.67, Hf at 2.92, Hf at 3.08 Å", "new_bonds_between_anions": ["N27–Si110 at 2.00 Å", "O56–Si110 at 1.74 Å"], "shortest_new_or_shortened_unbridged_contacts_between_the_films_cations": ["Hf12–Si93 at 2.77 Å"], "atoms_with_most_spin": [{"atom": "Hf12", "spin": 0.22, "from_the_added_atom_angstrom": 2.8, "bonds": "O at 2.07, O at 2.12, O at 2.19, O at 2.21, N at 2.23, Si at 2.77 Å"}, {"atom": "Si110", "spin": 0.21}, {"atom": "Hf4", "spin": 0.1, "from_the_added_atom_angstrom": 2.7, "bonds": "O at 2.07, N at 2.12, O at 2.24, N at 2.26, O at 2.28, N at 2.29, Si at 2.67 Å"}], "trapped_pairs": [{"what": "a pair of electrons", "mainly_on": [{"atom": "Si93", "share": 0.25, "from_the_added_atom_angstrom": 3.2, "bonds": "O at 1.65, O at 1.66, N at 1.76, Hf at 2.77 Å"}, {"atom": "Hf12", "share": 0.13, "from_the_added_atom_angstrom": 2.8, "bonds": "O at 2.07, O at 2.12, O at 2.19, O at 2.21, N at 2.23, Si at 2.77 Å"}, {"atom": "Si110", "share": 0.11}]}], "unpaired_electrons_tried_in_either_method": [1], "starts": {"HSE06": 2, "r²SCAN": 16}, "largest_force_ev_per_angstrom": 0.027, "relaxed_positions_of_atoms_that_moved_over_0.15_angstrom": {"Hf4": [1.16, 8.01, 3.83], "Hf7": [5.28, 3.81, 2.46], "Hf8": [0.58, 6.43, 7.7], "Hf9": [10.86, 5.35, 2.05], "Hf10": [8.41, 6.1, 7.29], "Hf12": [1.92, 3.3, 2.1], "Hf13": [9.28, 8.57, 9.09], "Hf15": [7.74, 6.37, 3.9], "Hf17": [10.07, 3.74, 8.7], "Hf20": [0.04, 4.79, 5.1], "N23": [10.46, 0.41, 6.32], "N27": [3.2, 7.37, 2.99], "N28": [-0.06, 3.68, 3.05], "N29": [8.03, 8.73, 10.91], "N30": [10.07, 4.88, 6.9], "N31": [0.49, 5.1, 9.37], "N34": [0.29, 6.91, 5.42], "N36": [6.14, 8.08, 3.51], "N37": [6.65, 3.13, 0.95], "N38": [10.16, 7.7, 7.46], "O41": [4.18, 7.91, 5.41], "O43": [4.89, 4.89, 0.56], "O44": [6.49, 5.38, 2.81], "O47": [10.71, 1.96, 8.59], "O49": [3.36, 4.28, 8.35], "O51": [9.23, 2.28, 4.62], "O53": [7.74, 0.71, 0.19], "O54": [3.29, 3.14, 5.96], "O56": [3.39, 4.93, 2.38], "O57": [9.3, 3.85, 10.58], "O58": [1.85, 7.7, 8.52], "O59": [3.76, 2.37, 2.31], "O60": [2.67, 3.77, 10.75], "O62": [9.55, 10.44, 8.72], "O66": [8.86, 6.36, 9.49], "O67": [0.81, 4.53, 0.67], "O68": [9.51, 5.43, 3.64], "O71": [10.88, 8.24, 10.53], "O72": [1.39, 1.32, 1.55], "O73": [0.78, 2.88, 5.5], "O74": [1.9, 9.36, 5.46], "O80": [8.67, 7.38, 5.5], "O81": [7.43, 7.97, 8.16], "O83": [6.82, 9.73, 1.63], "O84": [10.6, 9.0, 4.67], "O88": [-0.08, 7.65, 2.22], "Si93": [2.24, 2.63, 4.77], "Si98": [1.48, 4.96, 10.74], "Si99": [10.22, 7.82, 5.74], "Si101": [3.12, 4.47, 6.78], "Si103": [7.09, 10.08, 0.0], "Si105": [6.65, 8.06, 1.87], "Si108": [3.69, 3.31, 9.58], "Si110": [2.38, 5.65, 3.59]}}, {"charge": "−2", "unpaired_electrons": 0, "lowest_of_the_charges_tried_at_fermi_levels": "above 3.82 eV", "formation_energy_in_r2scan_ev": 13.19, "correction_included_in_hse06_ev": 0.37, "bonds_of_the_added_Si": "O at 1.78, N at 1.97, Hf at 2.64, Hf at 2.67, Hf at 2.71, Hf at 2.77 Å", "new_bonds_between_anions": ["N27–Si110 at 1.97 Å", "O56–Si110 at 1.78 Å"], "shortest_new_or_shortened_unbridged_contacts_between_the_films_cations": ["Hf12–Si93 at 2.75 Å"], "unpaired_electrons_tried_in_either_method": [0], "starts": {"HSE06": 2, "r²SCAN": 10}, "largest_force_ev_per_angstrom": 0.036, "relaxed_positions_of_atoms_that_moved_over_0.15_angstrom": {"Hf1": [9.77, 8.25, 0.84], "Hf4": [1.12, 8.02, 3.86], "Hf7": [5.34, 3.8, 2.47], "Hf8": [0.57, 6.45, 7.67], "Hf9": [11.01, 5.36, 2.0], "Hf10": [8.44, 6.11, 7.29], "Hf12": [1.97, 3.34, 2.08], "Hf13": [9.26, 8.59, 9.11], "Hf14": [0.6, 10.89, 4.95], "Hf15": [7.81, 6.35, 3.89], "Hf17": [10.07, 3.76, 8.67], "Hf20": [0.12, 4.87, 5.02], "N23": [10.44, 0.41, 6.32], "N27": [3.13, 7.35, 3.02], "N28": [-0.05, 3.71, 3.04], "N29": [8.0, 8.71, 10.92], "N30": [10.09, 4.93, 6.91], "N31": [0.51, 5.09, 9.33], "N34": [0.28, 6.98, 5.48], "N36": [6.09, 8.04, 3.51], "N37": [6.67, 3.11, 0.91], "N38": [10.15, 7.75, 7.49], "O41": [4.15, 7.91, 5.43], "O42": [5.57, 3.61, 4.42], "O44": [6.61, 5.33, 2.78], "O47": [10.7, 1.97, 8.57], "O49": [3.38, 4.24, 8.3], "O51": [9.2, 2.27, 4.6], "O53": [7.75, 0.68, 0.21], "O54": [3.29, 3.18, 5.87], "O56": [3.58, 4.94, 2.49], "O57": [9.3, 3.86, 10.55], "O58": [1.84, 7.7, 8.55], "O59": [3.8, 2.37, 2.29], "O60": [2.7, 3.77, 10.71], "O62": [9.53, 10.46, 8.73], "O66": [8.84, 6.37, 9.49], "O67": [0.75, 4.38, 0.56], "O68": [9.59, 5.49, 3.65], "O71": [10.85, 8.25, 10.54], "O72": [1.39, 1.33, 1.53], "O73": [0.77, 2.89, 5.49], "O74": [1.87, 9.38, 5.48], "O80": [8.66, 7.42, 5.51], "O81": [7.4, 7.98, 8.18], "O83": [6.77, 9.71, 1.64], "O84": [10.56, 9.04, 4.68], "O85": [3.17, 1.79, 9.27], "O88": [-0.09, 7.7, 2.22], "Si93": [2.21, 2.63, 4.73], "Si98": [1.46, 4.91, 10.71], "Si99": [10.2, 7.88, 5.77], "Si101": [3.15, 4.48, 6.74], "Si103": [7.06, 10.06, 0.02], "Si105": [6.61, 8.04, 1.88], "Si108": [3.71, 3.29, 9.54], "Si110": [2.21, 5.64, 3.37]}}]}